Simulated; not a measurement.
{"formula": "InGa3N4", "space_group": "P-43m", "property": "point defect", "of": {"defect": "Mg on In's site"}, "method": {"name": "r²SCAN supercell at one k-point, searched from several starting structures in PBEsol, relaxed in VASP, given its energies by single points in our DFT code, corrected for its size, and set against HSE06's band edges", "program": "VASP 6.6.1 for the supercells' structures, with our DFT code for their energies, our DFT code for the band edges and the permittivity, and pydefect 0.10.1 for the correction", "known_error": "Twenty-four acceptors' levels were 0.26 eV from measured ones on average, and mostly too deep, and localised holes were up to 0.8 eV too deep; formation energies were 0.5 eV off for Schottky and Frenkel pairs, nearly all in halides, and a like calculation of neutral oxygen vacancies was 0.8 eV off. All those tests but the oxygen vacancies' had VASP's energies for the supercells, and not our DFT code's. The cells weren't relaxed again in our DFT code, which would usually change the energies only slightly."}, "notes": ["Charges from +1 to −1 were calculated, in a supercell of 72 atoms whose images lie 10.3 Å apart. There, at one mean-value k-point, away from Γ, VASP relaxed ten defect structures with PBEsol, and then, with r²SCAN, the best at each charge that the defect held. A relaxation stops, often at its first step in the second functional, once it is predicted to gain under 4 meV more in the first or 8 meV in the second, and that gain is counted. One that runs out of steps may have up to 50 meV left. The size correction (after Kumagai and Oba) uses a static permittivity of 11.0.", "Only the nearest neighbours are listed, so longer bonds may be left out.", "The remaining notes are on the crystal's structure and ground state.", "The gap in r²SCAN is typically 20 to 30% too narrow, by our tests."], "caution": "Some of these results are doubtful; see the notes after them.", "structure": {"cell": {"a": 4.623}, "sites": [["In", "1a", 0, 0, 0], ["Ga", "3c", 0, 0.5, 0.5], ["N", "4e", 0.2645, 0.2645, 0.2645]], "relaxed_in": "r²SCAN", "starting_structure": "a calculated one from the Alexandria database"}, "values": {"host_band_gap_eV": 2.14, "stable_charges": [0, -1], "further_charges_may_be_stable": true, "transition_levels": [{"charges": "0/-1", "above_valence_band_eV": 0.47, "below_conduction_band_eV": 1.68}], "formation_energy_with_fermi_level_at_valence_band_top_eV": {"0": 1.46, "-1": 1.93}, "formation_energy_with_fermi_level_in_mid_gap_eV": 0.85, "growth_for_these_energies": {"chemical_potentials_from_elements_at_0_K_eV": {"Mg": -1.4, "In": 0.0}, "in_equilibrium_with": ["the phases into which the crystal would decompose, in its place", "elemental In", "solid InN from the Materials Project", "solid Mg₃N₂ from the Materials Project"]}, "unpaired_electrons": {"0": 1, "-1": 0}}, "ground_state": {"method": "r²SCAN", "program": "our DFT code", "energy_above_hull_meV_per_atom": 55, "magnetic_order": "none"}, "notes_on_the_results": {"notes": ["Aligned by the mean electrostatic potential, HSE06's valence-band top lies 0.53 eV below r²SCAN's, and its conduction-band bottom 0.24 eV above r²SCAN's, whose gap is 1.37 eV with the supercell's settings. Unless it is said below, a deep level stays put while those edges move, so its depth changes by that edge's shift.", "The formation energies and levels are from single points in our DFT code with r²SCAN, at the same k-point, on the structures that VASP relaxed: the perfect cell's and the defect's at charges of +1 and −1, and also as the trapped hole distorts it. The elements' energies are our DFT code's too, as the chemical potentials are. The structures, the spins, the orbitals that decide which states count and the relaxation that follows a capture are VASP's. So are r²SCAN's own gap and band edges above.", "At the level (0/−1) the hole is localised on a single N (one with 3 Ga and 1 Mg neighbours), though it is at the point of spreading. Its energy is taken from the orbital that it empties, in the distorted cell with that orbital filled, since r²SCAN would spread it out, and moves with the valence-band top from r²SCAN to HSE06. In our tests holes that spread this far over their neighbours came out 0.2 to 0.3 eV too deep in a cell of the usual size. It isn't known whether the defect can turn positive, since no starting structure put a second hole into the first one's distortion.", "At a charge of −1, it has 4 N at 2.04 Å, where In had 4 N at 2.12 Å. At a charge of 0 the defect has the localised hole. 44% of its orbital is on one N. The N's 3 bonds to Ga, of 1.95 Å, lengthen by 0.05 Å, and its bond to Mg, of 2.04 Å, lengthens by 0.19 Å.", "By these energies the crystal can't form from N₂ at 1000 K and 1 bar (−1.03 eV for N), so, of the growths that its competing phases allow, the one that needs the least of that gas is taken, whether or not it is the best. These energies put the crystal 55 meV per atom above its competing phases of other formulas, so it is taken as level with them, which narrows the chemical potentials' range or fixes them.", "The following capture's numbers are only for information, and aren't settled, since the carrier is loosely trapped, and in GaN such a one's emission came out 0.8 eV too low. At a charge of 0 the defect can capture an electron from the conduction-band bottom, which frees 1.68 eV. The atoms then move, by 1.6 amu^½ Å in mass-weighted distance, and give 0.59 eV to phonons, so the emission peaks at 1.08 eV. Of that relaxation, 0.16 eV is the correction for the cell's size, mostly for the ions' polarisation beyond it. The motion and its forces are only those within the cell. By the forces that set off that motion, the phonons' mean energy is 56 meV, and so the Huang–Rhys factor is 11. That makes the band 0.43 eV wide at half its height in the cold, and 0.48 eV at 300 K. The two states' parabolas cross 0.49 eV up, which is the classical barrier to capture without light. Any error in HSE06's gap passes into these energies.", "With the Fermi level at the valence-band top, the formation energy is 3.04 eV at a charge of +1. By these runs that charge is never stable, and in a larger cell the defect may not keep it.", "With the Fermi level less than 0.22 eV below the conduction-band bottom its energy is below zero, so it would form until it had pushed the Fermi level back. No growth is in equilibrium with so unstable a crystal. Its own atoms' chemical potentials are on average 0.05 eV higher than those that are used, and one element's may be many times that, which would shift the formation energies, but not the levels."]}, "run_times": {"this_property": ["Our DFT code, r²SCAN single point, 5 runs: from 5 s (8 atoms, 5×5×5 k-mesh) to 61 s (72 atoms, 1 k-point) on 4 vCPUs (Intel Xeon), summing to 3.5 min.", "Our DFT code, HSE06 single point (8 atoms, 128 k-points): 11 s on 16 vCPUs (AMD EPYC).", "Our DFT code, r²SCAN single point with band energies, 2 runs (8 atoms, 256 k-points): 3 s (bands at 4 k-points) and 12 s (bands at 19 k-points) on 4 vCPUs (Intel Xeon).", "Our DFT code, r²SCAN DFPT Γ-point phonons, permittivity and Born charges with their ground state (8 atoms, 256 k-points, further k-points of its own for the field's response): 55 s on 4 vCPUs (Intel Xeon 6975P-C).", "pydefect, finite-size charge corrections, 13 runs: 1 to 4 s each on 4 vCPUs (AMD EPYC), summing to 27 s.", "Its runs, timed or not, include those on the perfect crystal, and any on an element, but not those behind its hull of competing phases."]}}